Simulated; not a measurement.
{"fragment": "COOH", "formula": "CHO2", "covered_by": "O*, 12 in the cell, or 10.7 a nm²", "face": "Mo(110)", "about": "Part of a network of reactions for the thermal atomic layer deposition of Mo on itself. The slab was cut from the crystal at rev-vdW-DF2's lattice (a = 3.149 Å), and is 6.7 Å thick, with its lowest 50% of atoms held. In rev-vdW-DF2's tests of this slab with Cl, CO and an adatom, a finer k-mesh than the energies' moved an energy of adsorption by up to 0.03 eV (1.5%), a wider cell (where the site was the same) by 0.02 eV (0.8%), and more held layers by 0.02 eV (0.9%), where the percentages are of those energies' mean size. ", "method": "Plane-wave PAW DFT in our DFT code. rev-vdW-DF2 made the structures and vibrations, from starts that learned potentials proposed, and r²SCAN+rVV10, optB88-vdW and RPBE are single points on those structures. optB88-vdW is close kin to rev-vdW-DF2, so their agreement shows little. RPBE has no dispersion, so it binds large fragments too weakly, to the slab and to each other. A star marks what is adsorbed. Energies are electronic, with no zero-point energy unless they say so. PET-MAD ran with D3 dispersion. The slab is Mo64, with its lowest 32 atoms held, in a cell of 1.12 nm² by 22.5 Å, with a dipole correction. Its k-mesh is 2×2 shifted for structures and 3×3 for energies, which are extrapolated from a Gaussian smearing of 0.2 eV. Each energy had a search for lower electronic states. rev-vdW-DF2's also tested for a magnet, and the other methods have spin only where it found one. In a bond or a structure the slab's atoms are marked (s) and the layer's (l), and z is from the slab's highest atom under the layer alone. Atoms count as bonded within 1.22 times the sum of their covalent radii plus 0.1 Å, and hollows of different stacking aren't told apart. Wavenumbers are with the slab held still, so by the reduced mass the stretch of a bond to one of its atoms is too low, by up to about half where that atom is much the lighter. The layer is held still too, so the stretch of a heavy atom's bond to one of its light atoms can be several times too low. The layer's copies are spectators, and whatever the equation names is added to them. Every structure has that same count, which stay whole on the slab but are arranged anew, and its energy is taken against the layer alone, as its own search arranged it, which needn't be the lowest way. What is added can squeeze the spectators into the rest of a small cell, which can cost more than on a wide face at this coverage. Only a metal atom that is added, bare or in a complex, may bond to spectators, and not if one of its ligands is their like. Any other bond to one counts as another species, and so as another step. Whether such a layer would form, or last at a process's temperature, isn't tested here.", "the_layer_alone_in_rev-vdW-DF2": {"copies_by_their_bonds": {"O to 3 Mo": 11, "O to 4 Mo": 1}}, "known_errors": ["Against 9 binding energies of H, O and small molecules on Ru, Rh and Ir, derived from measurements, the mean absolute error was 0.33 eV (29% of the mean size) in rev-vdW-DF2, 0.49 (43%) in r²SCAN+rVV10, 0.33 (29%) in optB88-vdW and 0.29 (25%) in RPBE. In rev-vdW-DF2, all of them were too strong. RPBE's error is mostly that of NH₃ and two alkanes, which it binds too weakly or not at all. In rev-vdW-DF2, 7 differences between them of over 0.2 eV (0.61 on average) were 25% off, and 100% had the right sign. So rev-vdW-DF2 missed our pass mark (0.2 eV and 25%, with differences under 50% off and 85% right in sign). Trends between faces are barely tested. No measured case had a halogen, a precursor or a large ligand, or was on Mo or a compound.", "That check is of clean faces. Among spectators only two values were checked, water's binding among O on Ru and CO's barrier to burning among O on Rh (with 0.44 of a layer, against the measured 0.5), and the mean absolute error was 0.18 eV (20% of the mean size) in rev-vdW-DF2, 0.33 (37%) in r²SCAN+rVV10, 0.18 (21%) in optB88-vdW and 0.27 (30%) in RPBE. These are too few for a pass.", "A lower arrangement may exist. A fragment that is no step's reactant has seldom had such a start.", "Of 161 random states and tops on covered faces, a search twice as long from another seed found one lower by over 0.1 eV for 29 (18%), by 1.12 eV at most, and only a higher one for 25. It found one for 1 of the 2 that had none.", "In 14 random cases with no spin in the narrower cells, VASP's r²SCAN+rVV10 gave the saddles' heights over their two ends within 0.008 eV of this program's on average (1.0% of their mean size), and 0.04 eV at worst."], "search": "The learned potential PET-MAD relaxed 56 starts, and then 32 changes to the lowest. Some were set aside, as it broke up (6 starts); it bonded to a spectator (4 starts). Another learned potential relaxed the lowest again. DFT relaxed 5 of the proposed structures.", "reaction": "2 H2O(g) + CH4(g) → COOH* + 3.5 H2(g)", "its_energy_eV": {"covered": {"rev-vdW-DF2": 0.66, "r²SCAN+rVV10": 0.71, "optB88-vdW": 0.64, "RPBE": 1.7, "range": "1.06 eV, 114% of their mean size (0.07 eV without RPBE)", "signs": "agree"}, "clean": {"rev-vdW-DF2": 0.56, "r²SCAN+rVV10": 0.6, "optB88-vdW": 0.51, "RPBE": 1.54}}, "rise_from_the_clean_face_eV": {"rev-vdW-DF2": 0.1, "r²SCAN+rVV10": 0.1, "optB88-vdW": 0.13, "RPBE": 0.16, "range": "0.06 eV, 49% of their mean size (0.03 eV without RPBE)", "signs": "agree"}, "in_rev-vdW-DF2": {"bonded": "O to 3 Mo; C to 3 Mo", "bonded_on_the_clean_face": "O to 3 Mo; C to 3 Mo", "bonds_to_the_slab_Å": {"O1–Mo(s)": [2.22, 2.36, 2.37], "C2–Mo(s)": [2.14, 2.47, 2.48]}, "own_bonds_Å": {"O1–C2": 1.34, "C2–O3": 1.33, "O3–H4": 0.99}, "bader_charge_e": -0.74, "bader_charges_e": {"O1": -1.09, "C2": 0.81, "O3": -1.06, "H4": 0.61}, "work_function_eV": {"the_layer_alone": 5.94, "with_it": 5.96}, "wavenumbers_cm-1": "104 170 183 285 294 479 665 676 1007 1235 1301 3452", "to_the_nearest_spectators_Å": ["H4–O(l) 2.13", "O1–O(l) 2.81", "O1–O(l) 2.85"], "structure_Å": "O1 0.00 0.00 1.45; C2 1.10 -0.78 1.51; O3 1.46 -1.02 2.77; H4 2.26 -1.60 2.73; Mo(s) -0.52 -1.66 -0.15; Mo(s) -1.36 0.94 -0.03; Mo(s) 1.38 1.02 -0.16; Mo(s) 2.14 -1.54 -0.19; O(l) 3.39 -2.42 1.12; O(l) -0.95 2.61 1.09; O(l) -2.82 0.10 1.09"}, "run_times": ["a search for a fragment's layers with the learned potential PET-MAD (89 atoms): 1,288 s on 16 vCPUs (AMD EPYC).", "anneals by molecular dynamics, and relaxations with a learned potential, and not DFT (76 atoms): 125 s on one shared H100.", "relaxations with a learned potential, and not DFT, 2 runs (76 to 80 atoms): 1 to 2 s each on one shared H100.", "rev-vdW-DF2 relaxation of a slab in our DFT code, 10 runs (76 to 80 atoms): 40 to 169 s each on 16 vCPUs (AMD EPYC, Intel Xeon).", "rev-vdW-DF2 single point on a slab in our DFT code, with a search for lower electronic states, 3 runs (76 to 80 atoms): 17 to 351 s each on 16 vCPUs (AMD EPYC).", "a search for a fragment's poses with the learned potential PET-MAD (68 atoms): 92 s on 16 vCPUs (AMD EPYC).", "a search for a fragment's poses among spectators with the learned potential PET-MAD (80 atoms): 214 s on 16 vCPUs (AMD EPYC).", "r²SCAN+rVV10 single point on a slab in our DFT code, with a search for lower electronic states, 2 runs (76 to 80 atoms): 117 to 226 s each on 16 vCPUs (AMD EPYC).", "optB88-vdW single point on a slab in our DFT code, with a search for lower electronic states, 2 runs (76 to 80 atoms): 35 to 47 s each on 16 vCPUs (AMD EPYC).", "RPBE single point on a slab in our DFT code, with a search for lower electronic states, 2 runs (76 to 80 atoms): 31 to 38 s each on 16 vCPUs (AMD EPYC).", "rev-vdW-DF2 force constants of an adsorbate by finite differences in our DFT code (80 atoms): 422 s on 16 vCPUs (AMD EPYC)."]}